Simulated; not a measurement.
{"formula": "NaMn(CN)3", "space_group": "R-3", "property": "electric field gradients and quadrupole couplings", "method": {"name": "r²SCAN", "program": "dft", "known_error": "In our tests on 74 crystals, none a known magnet or with a U, 83 quadrupole couplings lay typically 10% from the measured ones, but small ones can be far off, and in four salts with nearly degenerate d orbitals Fe's Mössbauer splittings were mostly 1.6 to 3 times too large."}, "notes": ["The gradients are for atoms at rest. Vzz is the tensor's principal value of largest size. A coupling is the size of eQVzz/h, for the isotope's tabulated quadrupole moment Q (Stone, IAEA, INDC(NDS)-0833, 2021). A site's number counts its element's sites in the structure's order.", "The remaining notes are on the crystal's structure and ground state.", "r²SCAN can choose the wrong magnetic order, or give one to a crystal that really has none."], "caution": "Some of these results are doubtful; see the notes after them.", "values": {"sites": {"Na": {"Vzz_1e21_V_per_m2": 0.71, "asymmetry": 0.06, "Vzz_axis": "at 67° to its shortest bond (to N)", "isotope": "23Na", "quadrupole_coupling_size_MHz": 1.8, "highest_NQR_line_MHz": 0.899}, "Mn1": {"Vzz_1e21_V_per_m2": -8.33, "asymmetry": 0.68, "isotope": "55Mn", "quadrupole_coupling_size_MHz": 66.4, "highest_NQR_line_MHz": 18.5}, "Mn2": {"Vzz_1e21_V_per_m2": 1.4, "asymmetry": 0.95, "isotope": "55Mn", "quadrupole_coupling_size_MHz": 11.2, "highest_NQR_line_MHz": 2.98}, "C": {"Vzz_1e21_V_per_m2": -6.75, "asymmetry": 0.08}, "N": {"Vzz_1e21_V_per_m2": -5.69, "asymmetry": 0.24, "isotope": "14N", "quadrupole_coupling_size_MHz": 2.81, "highest_NQR_line_MHz": 2.28}}}, "structure": {"cell": {"a": 6.435, "c": 19.469}, "sites": [["Na", "6c", 0, 0, 0.1861], ["Mn", "3a", 0, 0, 0], ["Mn", "3b", 0, 0, 0.5], ["C", "18f", 0.0284, 0.2488, 0.0608], ["N", "18f", 0.0051, 0.2863, 0.437]], "relaxed_in": "r²SCAN", "starting_structure": "a measured one from the Crystallography Open Database"}, "ground_state": {"method": "r²SCAN", "program": "dft", "energy_above_hull_meV_per_atom": 196, "magnetic_order": "antiferromagnetic", "kind_of_order_is_decided_in_this_method": false}, "notes_on_the_results": {"notes": ["The gradients are those of the magnetic state, whose order, uneven filling of the orbitals or slight distortion can give a site a gradient or an asymmetry that the structure's symmetry forbids. Where it makes a site's atoms differ, the largest is given. Vzz runs from −5.69 to −5.27 at N. An NQR line leaves out the hyperfine field of that order, which would split it.", "Where the asymmetry is near 1, Vzz's sign and axis say little.", "The remaining notes are on the crystal's structure and ground state.", "The magnetic order is undecided, since the lowest states are too close to rank with confidence.", "In its magnetic order, a distortion strains the crystal by up to 0.9% and shifts atoms by up to 0.04 Å, which is averaged out in the structure that is given.", "Without a U, the gap in r²SCAN of a compound with moments on an open d shell can be several times too narrow."]}, "run_times": {"this_property": ["r²SCAN single point with electric field gradients (32 atoms, 128 k-points, spin-polarised): 57 s on 16 vCPUs (AMD EPYC)."]}}